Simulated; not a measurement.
{"formula": "FrCaP", "space_group": "P4/nmm", "property": "electric field gradients and quadrupole couplings", "method": {"name": "r²SCAN+rVV10", "program": "dft", "known_error": "In our tests on 74 crystals, 83 quadrupole couplings of various elements lay typically 10% from the measured ones, and within 25% four times in five, though small ones can be far off."}, "notes": ["The gradients are for atoms at rest. Vzz is the tensor's principal value of largest size. A coupling is the size of eQVzz/h, for the isotope's tabulated quadrupole moment Q (Stone, IAEA, INDC(NDS)-0833, 2021).", "We haven't compared a gradient at Fr with measurement, so the known error doesn't cover it.", "The values leave out spin–orbit coupling.", "The remaining notes are on the crystal's structure and ground state.", "Nearly all the compounds of Fr from which the hull is built are copies of like elements' compounds, so a missing competing phase is likelier than usual.", "The gap in r²SCAN+rVV10 is typically 20 to 30% too narrow, by our tests."], "values": {"sites": {"Fr": {"Vzz_1e21_V_per_m2": -5.86, "asymmetry": 0.0}, "Ca": {"Vzz_1e21_V_per_m2": 2.63, "asymmetry": 0.0, "Vzz_axis": "along c", "isotope": "43Ca", "quadrupole_coupling_size_MHz": 2.6, "highest_NQR_line_MHz": 0.557}, "P": {"Vzz_1e21_V_per_m2": 1.33, "asymmetry": 0.0}}}, "structure": {"origin_choice": 2, "cell": {"a": 5.067, "c": 8.199}, "sites": [["Fr", "2c", 0.25, 0.25, 0.3732], ["Ca", "2a", 0.75, 0.25, 0], ["P", "2c", 0.25, 0.25, 0.83]], "relaxed_in": "r²SCAN+rVV10", "starting_structure": "a guess, made by putting other elements into another crystal's structure, with its cell estimated from like compounds, by learned potentials and a fit to DFT's volumes"}, "ground_state": {"method": "r²SCAN+rVV10", "program": "dft", "energy_above_hull_meV_per_atom": 0, "magnetic_order": "none"}, "run_times": {"this_property": ["r²SCAN+rVV10 single point with electric field gradients (6 atoms, 192 k-points): 18 s on 4 vCPUs (Intel Xeon)."]}}